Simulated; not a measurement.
{"formula": "La2ZrN2Se2", "space_group": "I4/mmm", "property": "vacancy", "of": {"defect": "Se vacancy", "charge": 0}, "method": {"name": "r²SCAN supercell, relaxed in a fixed cell", "program": "dft", "known_error": "In 25 pure metals the vacancy's energy was 0.3 eV from the measured one on average and up to 1.1 eV off, and five vacancies other than O's in compounds with a gap were 0.2 to 1.1 eV too low; no alloy or metallic compound was checked, and of magnetic compounds only two oxides, whose O vacancies were 0.3 and 0.9 eV too high."}, "notes": ["It is in a supercell of 63 atoms that repeats every 11.9 Å.", "In the compound the chemical potential of Se is at most its element's, and wherever it is lower, the vacancy costs less by as much.", "This functional tends to spread electrons that may really be localised, with a distortion and a deep level, and no starting structure was made to localise a single one.", "Only the neutral defect was calculated, though in a crystal with a gap a charged one may cost less."], "caution": "Some of these results are doubtful; see the notes after them.", "values": {"formation_energy_with_its_atom_put_in_its_element_eV": 3.82, "the_same_with_no_atom_moved_eV": 4.34, "element_as": "trigonal Se (space group P3_121)", "change_of_net_moment_muB": null}, "structure": {"cell": {"a": 4.3, "c": 15.419}, "sites": [["La", "4e", 0, 0, 0.3863], ["Zr", "2a", 0, 0, 0], ["N", "4c", 0, 0.5, 0], ["Se", "4e", 0, 0, 0.1784]], "relaxed_in": "r²SCAN", "starting_structure": "a calculated one from the Alexandria database"}, "ground_state": {"method": "r²SCAN", "program": "dft", "energy_above_hull_meV_per_atom": 39, "magnetic_order": "none"}, "notes_on_the_results": {"notes": ["Another defect let the crystal relax to a form that is 4 meV per atom lower, so the crystal is unstable at 0 K.", "Relaxing moves the nearest atoms: 1 Zr by 0.06 Å outwards; 5 La by between 0.10 Å inwards and 0.04 Å outwards.", "It has a moment of 0.29 μB. This cell's electrons don't divide between the spins in whole numbers, as a lone defect's would, so its moment is unsure. The crystal's gap in r²SCAN is 0.99 eV, and the vacancy leaves 2.0 electrons in the conduction band or near it. Electrons or holes crowd the band of so small a cell, and an estimate of that, 0.21 eV, has been taken off the energy. Even so, the vacancy's energy can lie 0.5 eV from a lone one's.", "The vacancy is set against the supercell relaxed without it, which lies 0.18 eV under the undistorted crystal. A learned potential (PET-OMat) finds the crystal itself ready to distort, as DFT does, so DFT started from the undistorted crystal. Other minima weren't looked for, and one may be lower.", "The remaining notes are on the crystal's structure and ground state.", "At its size, the gap in r²SCAN is typically 20 to 40% too narrow, by our tests, and can be under half the real one."]}, "run_times": {"this_property": ["The learned potential PET-OMat, relaxations of a supercell with a vacancy (62 atoms, 1 defect position): 41 s on 16 vCPUs (AMD EPYC).", "r²SCAN relaxation in a fixed cell, 3 runs (2×2×2 k-mesh): from 20 s (63 atoms, 6 steps) to 49 s (62 atoms, spin-polarised, 6 steps) on 16 vCPUs, summing to 1.7 min.", "r²SCAN single point, 5 runs: from 28 s (62 atoms, 2×2×2 k-mesh, spin-polarised) to 81 s (62 atoms, 32 k-points, spin-polarised) on 16 vCPUs, summing to 4.3 min.", "r²SCAN single point (7 atoms, 72 k-points): 6 s on 4 vCPUs (Intel Xeon).", "Together these used 1.8 vCPU-hours.", "Its runs, timed or not, include those on the perfect crystal, but not any shared ones behind its element's energy."]}}